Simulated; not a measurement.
{"fragment": "cyclo[CCCHCHCHCH]", "formula": "C6H4", "face": "Pt(111)", "about": "Part of a network of reactions for the thermal atomic layer deposition of Pt on itself. The slab was cut from the crystal at rev-vdW-DF2's lattice (a = 3.954 Å), and is 6.8 Å thick, with its lowest 50% of atoms held. In rev-vdW-DF2's tests of this slab with Cl, CO and an adatom, a finer k-mesh than the energies' moved an energy of adsorption by up to 0.02 eV (1.5%), a wider cell (where the site was the same) by 0.03 eV (1.7%), and more held layers by 0.04 eV (2.7%), where the percentages are of those energies' mean size.", "method": "Plane-wave PAW DFT. rev-vdW-DF2 made the structures and vibrations, from starts that learned potentials proposed, and r²SCAN+rVV10, optB88-vdW and RPBE are single points on those structures. optB88-vdW is close kin to rev-vdW-DF2, so their agreement shows little, and RPBE has no dispersion, so it binds large fragments too weakly. A star marks what is adsorbed. Each fragment is alone in its cell on a clean face, where a film that grows is crowded and rough. Energies are electronic, with no zero-point energy unless they say so. The slab is Pt76, with its lowest 38 atoms held, in a cell of 1.29 nm² by 25 Å, with a dipole correction. Its k-mesh is 2×2 shifted for structures and 3×3 shifted for energies, which are extrapolated from a Gaussian smearing of 0.2 eV. Each energy had a search for lower electronic states. rev-vdW-DF2's also tested for a magnet, and the other methods have spin only where it found one. Free molecules and solids were relaxed in rev-vdW-DF2 too, in cells and meshes of their own, and each method has one cutoff for them and the slab. Atoms count as bonded within 1.22 times the sum of their covalent radii plus 0.1 Å, and hollows of different stacking aren't told apart. Wavenumbers are with the slab held still, so by the reduced mass the stretch of a bond to one of its atoms is too low, by up to about half where that atom is much the lighter.", "search": "The learned potential PET-MAD relaxed 112 starts, which were made by docking it at random sites. It then tried 96 changes to the lowest. Another learned potential relaxed 144 more starts. DFT relaxed 5 of the proposed structures.", "known_errors": ["Against 9 binding energies of H, O and small molecules on Ru, Rh and Ir, derived from measurements, the mean absolute error was 0.33 eV (29% of the mean size) in rev-vdW-DF2, 0.49 (43%) in r²SCAN+rVV10, 0.33 (29%) in optB88-vdW and 0.29 (25%) in RPBE. In rev-vdW-DF2, all of them were too strong. RPBE's error is mostly that of NH₃ and two alkanes, which it binds too weakly or not at all. In rev-vdW-DF2, 7 differences between them of over 0.2 eV (0.61 on average) were 25% off, and 100% had the right sign. So rev-vdW-DF2 missed our pass mark (0.2 eV and 25%, with differences under 50% off and 85% right in sign). Trends between faces are barely tested. No measured case had a halogen, a precursor or a large ligand, or was on Mo or a compound.", "A random 75 early fragments were searched again, about three times as hard and from another seed. In rev-vdW-DF2 that found a state over 0.1 eV lower (3% of a mean formation energy) in 6 of them, by at most 0.8 eV. The larger ones among them had had about 50 to 65 starts on PET-MAD, where later ones have 112."], "first_starts_that_became_something_else_on_PET-MAD": {"cyclo[CCCHCCHCH]* + H*": 3, "[C]1[C][CH]2[CH][CH]2[CH]1*": 1}, "formation_energy_eV": {"reaction": "6 CH4(g) → cyclo[CCCHCHCHCH]* + 10 H2(g)", "rev-vdW-DF2": 6.17, "r²SCAN+rVV10": 6.85, "optB88-vdW": 6.16, "RPBE": 7.91, "range": "1.75 eV, 26% of their mean size (0.69 eV without RPBE)", "signs": "agree"}, "in_rev-vdW-DF2": {"bonded": "C to 2 Pt (×2)", "bonds_to_the_slab_Å": {"C1–Pt(s)": [2.01, 2.32], "C2–Pt(s)": [2.02, 2.31]}, "own_bonds_Å": {"C1–C2": 1.42, "C2–C3": 1.42, "C3–C5": 1.38, "C5–C7": 1.42, "C1–C9": 1.42, "C7–C9": 1.38}, "bader_charge_e": -0.06, "bader_charges_e": {"C1": -0.13, "C2": -0.13, "C3": 0.01, "C5": -0.0, "C7": -0.0, "C9": 0.01}, "work_function_eV": {"clean": 5.95, "with_it": 5.15}, "d_band_centre_of_the_bonded_atoms_when_clean_eV": -2.18, "largest_move_of_a_slab_atom_Å": 0.16, "wavenumbers_cm-1": "64 75 115 192 239 282 403 410 630 642 656 710 816 925 963 974 975 1009 1104 1153 1186 1318 1372 1380 1488 1531 3078 3084 3092 3101", "poses_and_their_eV_above_it_on_the_structures_mesh": [["C to 2 Pt (×2)", 0.0], ["C to 2 Pt (×2)", 0.05]], "structure_Å": "C1 0.00 0.00 1.69; C2 -1.15 -0.84 1.69; C3 -1.97 -0.93 2.84; H4 -2.85 -1.58 2.84; C5 -1.62 -0.20 3.96; H6 -2.23 -0.27 4.86; C7 -0.47 0.63 3.97; H8 -0.23 1.20 4.87; C9 0.33 0.76 2.85; H10 1.22 1.40 2.86; Pt(s) -1.50 0.82 0.12; Pt(s) 1.17 -0.31 0.09; Pt(s) -1.19 -2.07 0.10"}, "run_times": ["a search for a fragment's poses with the learned potential PET-MAD (86 atoms): 776 s on 16 vCPUs (AMD EPYC).", "relaxations with a learned potential, and not DFT (86 atoms): 21 s on one shared H100.", "rev-vdW-DF2 relaxation of a slab, 6 runs (76 to 86 atoms): 85 to 510 s each on 16 vCPUs (AMD EPYC, Intel Xeon).", "rev-vdW-DF2 single point on a slab, with a search for lower electronic states, 3 runs (76 to 86 atoms): 26 to 1,035 s each on 16 vCPUs (AMD EPYC, Intel Xeon).", "r²SCAN+rVV10 single point on a slab, with a search for lower electronic states, 2 runs (76 to 86 atoms): 201 to 342 s each on 16 vCPUs (AMD EPYC).", "optB88-vdW single point on a slab, with a search for lower electronic states, 2 runs (76 to 86 atoms): 106 to 206 s each on 16 vCPUs (AMD EPYC, Intel Xeon).", "RPBE single point on a slab, with a search for lower electronic states, 2 runs (76 to 86 atoms): 88 to 168 s each on 16 vCPUs (Intel Xeon).", "rev-vdW-DF2 force constants of an adsorbate by finite differences in the DFT code, 2 runs (86 atoms): 635 to 989 s each on 16 vCPUs (AMD EPYC, Intel Xeon)."]}